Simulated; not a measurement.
{"formula": "ScInF4", "space_group": "C2/c", "property": "point defect", "of": {"defect": "Zr on Sc's site"}, "method": {"name": "r²SCAN supercell at one k-point, searched from several starting structures in PBEsol, corrected for its size, and set against HSE06's band edges", "program": "VASP 6.6.1, with our DFT code for the band edges and the permittivity, and pydefect 0.10.1 for the correction"}, "notes": ["Charges from +1 to −3 were calculated, in a supercell of 60 atoms whose images lie 10.3 Å apart. There, at one mean-value k-point, away from Γ, VASP relaxed 21 defect structures with PBEsol, and then, with r²SCAN, the best at each charge that the defect held. A relaxation stops, often at its first step in the second functional, once it is predicted to gain under 4 meV more in the first or 8 meV in the second, and that gain is counted. One that runs out of steps may have up to 50 meV left. The size correction (after Kumagai and Oba) uses a static permittivity of 13 to 39 by axis.", "Each charge's spin was chosen at a k-point that splits degenerate levels, and in PBEsol unless another came close there, so a higher one may be the true one. Only the nearest neighbours are listed, so longer bonds may be left out.", "The remaining notes are on the crystal's structure and ground state.", "The gap of a halide in r²SCAN is typically 25 to 35% too narrow, by our tests."], "caution": "Some of these results are doubtful; see the notes after them.", "values": {"stable_charges": null, "transition_levels": null, "formation_energy_with_fermi_level_at_valence_band_top_eV": null, "formation_energy_with_fermi_level_in_mid_gap_eV": null}, "structure": {"cell": {"a": 13.426, "b": 5.235, "c": 5.733, "beta": 106.05}, "sites": [["Sc", "4c", 0.25, 0.25, 0], ["In", "4e", 0, 0.2521, 0.25], ["F", "8f", 0.1078, 0.1024, 0.9403], ["F", "8f", 0.2084, 0.4564, 0.6865]], "relaxed_in": "r²SCAN", "starting_structure": "a calculated one from the Alexandria database"}, "ground_state": {"method": "r²SCAN", "program": "our DFT code", "energy_above_hull_meV_per_atom": 16, "magnetic_order": "none"}, "notes_on_the_results": {"notes": ["The band edges are HSE06's, by our DFT code, 3.7 eV apart. Aligned by the mean electrostatic potential, HSE06's valence-band top lies 0.20 eV below r²SCAN's, and its conduction-band bottom 0.46 eV above r²SCAN's, whose gap is 3.00 eV with the supercell's settings. Unless it is said below, a deep level stays put while those edges move, so its depth changes by that edge's shift.", "The defect's levels aren't settled, since at a charge of −3 the whole cell rearranged. Started from the same rearrangement, the perfect supercell gains nothing that matters in PBEsol, so the rearrangement is the defect's own, and reaches too far for this cell.", "The study goes on without counting those runs of the defect, so none of the numbers below is settled. As the Fermi level rises through the gap, the defect's charge goes from +1 to 0, then −1, then −3. (+1/0) lies 2.63 eV above the valence-band top and 1.05 eV below the conduction-band bottom. (0/−1) lies 2.73 eV above the valence-band top and 0.94 eV below the conduction-band bottom. (−1/−3) lies 2.90 eV above the valence-band top and 0.78 eV below the conduction-band bottom. It takes more than one electron at once, but there the charge −2 lies 0.00 eV higher, so near that a negative U isn't shown. A missing state could only deepen the donor level.", "At a charge of +1, it has 6 F at 2.00 to 2.04 Å, where Sc had 6 F at 2.00 to 2.04 Å. At a charge of 0, with one unpaired electron and 81% of the atoms' spin on one Zr, it has 6 F at 2.04 to 2.14 Å, where Sc had 6 F at 2.00 to 2.04 Å. At a charge of −1, it has 6 F at 2.05 to 2.22 Å, where Sc had 6 F at 2.00 to 2.04 Å, and lies 0.3 Å off the site, and one F atom has moved 1.1 Å off its site. At a charge of −3, it has 6 F at 2.05 to 2.21 Å, where Sc had 6 F at 2.00 to 2.04 Å, and one In atom has moved 1.6 Å towards the defect's site.", "Formation energy, not settled: 1.25 eV with the Fermi level in mid-gap (−0.59 eV at the valence-band top and −0.46 eV at the conduction-band bottom), under the conditions of growth that favour the defect most, with chemical potentials, counted from the elements at 0 K, of −5.27 eV for Zr and −5.78 eV for Sc, in equilibrium with elemental In, solid InF₂ from Alexandria, solid ScF₃ from the Materials Project and solid ScZr₃F₁₅ (structure by analogy). Where the energy is below zero, the defect would form until it had moved the Fermi level. These energies put the crystal 16 meV per atom above its competing phases of other formulas, which is within the functional's error, so it is taken as level with them, which narrows the chemical potentials' range or fixes them.", "At a charge of 0 the defect can capture a hole from the valence-band top, which frees 2.63 eV. Its luminescence isn't settled, since its levels aren't, so these numbers are only for information. The atoms then move, by 2.5 amu^½ Å in mass-weighted distance, and give 1.20 eV to phonons, so the emission peaks at 1.42 eV. Of that relaxation, 0.52 eV is the correction for the cell's size, mostly for the ions' polarisation beyond it. The motion and its forces are only those within the cell. By the forces that set off that motion, the phonons' mean energy is 65 meV, and so the Huang–Rhys factor is 19. That makes the band 0.66 eV wide at half its height in the cold, and 0.71 eV at 300 K. The two states' parabolas cross 0.42 eV up, which is the classical barrier to capture without light. Any error in HSE06's gap passes into these energies.", "At a charge of −3 at least one starting structure didn't settle, or rearranged the whole cell, and is left out. Where Zr has a partly filled d or f shell, its levels are less sure, since r²SCAN misplaces such a shell.", "These further numbers aren't settled. Another state at a charge of −3 isn't counted, since the whole cell rearranged. If it is counted, then by r²SCAN's own states, at +1, 0, −1, −2 and −3, (0/−3) lies 1.00 eV below the conduction-band bottom."], "on_the_method": {"known_error": "Twenty donors' levels were 0.15 eV from measured ones on average, but the seven deeper than 0.1 eV were 0.4 off and the worst 1.4; formation energies were 0.5 eV off for Schottky and Frenkel pairs, nearly all in halides, and a like calculation of neutral oxygen vacancies was 0.8 eV off."}}, "run_times": {"this_property": ["Our DFT code, r²SCAN single point (12 atoms, 48 k-points): 6 s on 4 vCPUs (AMD EPYC).", "Our DFT code, HSE06 single point with band energies (12 atoms, 48 k-points, bands at 2 k-points): 67 s on 16 vCPUs (AMD EPYC).", "Our DFT code, r²SCAN single point with band energies (12 atoms, 100 k-points, bands at 4 k-points): 9 s on 4 vCPUs (AMD EPYC).", "Our DFT code, r²SCAN DFPT Γ-point phonons, permittivity and Born charges with their ground state (12 atoms, 75 k-points, further k-points of its own for the field's response): 51 s on 16 vCPUs (AMD EPYC).", "pydefect, finite-size charge corrections, 26 runs: 2 to 3 s each on 4 vCPUs, summing to 66 s.", "Its runs, timed or not, include those on the perfect crystal, and any on an element, but not those behind its hull of competing phases."]}}